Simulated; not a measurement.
{"formula": "MgCu2Si2", "space_group": "I4/mmm", "property": "plasma frequency and Fermi velocity", "method": {"name": "r²SCAN", "program": "The DFT code and BoltzTraP2 26.3.1", "known_error": "In our tests on 28 metals, its plasma frequencies missed the measured ones by 13% in the median and were mostly too high, most of all in the magnets Fe and FeSn, at 1.7 and 2.6 times the measured."}, "notes": ["BoltzTraP2 interpolated the bands from 264 irreducible k-points. The sums over the Fermi surface are at 300 K, without spin–orbit coupling. The plasma frequency is Drude's, unscreened. All electrons are taken to have one mean free path λ, which isn't calculated. Correlations that make electrons heavier are left out."], "structure": {"cell": {"a": 3.847, "c": 10.055}, "sites": [["Mg", "2a", 0, 0, 0], ["Cu", "4d", 0, 0.5, 0.25], ["Si", "4e", 0, 0, 0.3863]], "relaxed_in": "r²SCAN", "starting_structure": "a calculated one from the Alexandria database"}, "values": {"plasma_frequency_eV": 6.48, "rms_fermi_velocity_1e5_m_per_s": 8.74, "resistivity_times_mean_free_path_1e-16_ohm_m2": 10.9, "lowest_plasma_frequency_eV": 6.33, "highest_plasma_frequency_eV": 6.75, "resistivity_times_mean_free_path_along_best_axis_1e-16_ohm_m2": 9.91, "resistivity_times_mean_free_path_along_worst_axis_1e-16_ohm_m2": 11.5}, "ground_state": {"method": "r²SCAN", "program": "dft", "energy_above_hull_meV_per_atom": 80, "magnetic_order": "none"}, "notes_on_the_results": {"notes": ["The plasma frequency is 6.33 eV in the ab plane and 6.75 along c, with a root mean square of 6.48. On their own k-mesh, these sums have 0.31 states per eV and atom at the Fermi level.", "The resistivity times λ is 11.5 × 10⁻¹⁶ Ω m² in the ab plane and 9.91 along c, with a harmonic mean of 10.9."]}, "run_times": {"this_property": ["r²SCAN single point with band energies, 3 runs (5 atoms, 576 k-points): from 9 s (bands at 100 k-points) to 14 s (bands at 320 k-points) on 4 vCPUs, summing to 35 s.", "BoltzTraP2, band interpolation and Boltzmann transport, 2 runs (5 atoms): 7 s (4 bands, 100 irreducible k-points) and 9 s (3 bands, 264 irreducible k-points) on 4 vCPUs (AMD EPYC).", "Together these used 3.4 vCPU-minutes."]}}